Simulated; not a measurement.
{"formula": "IrPSe", "space_group": "Pca2_1", "property": "infrared spectrum", "method": {"name": "r²SCAN, from the harmonic vibrations at Γ and the Born charges", "program": "dft", "known_error": "In our tests of r²SCAN on 200 measured infrared and Raman lines of 41 crystals, half of the frequencies were within 1.6% and nine in ten within 7%, soft ones worst, but no intensity was compared with a measurement."}, "notes": ["By symmetry, the optical modes are 9A2, seen in Raman spectra alone; and 8A1 + 8B1 + 8B2, seen in both Raman and infrared spectra.", "Only a few kinds of bond are examined in naming a mode's motion, so it may also stretch others.", "The lines are at their harmonic, transverse frequencies. Stability away from Γ wasn't calculated. Intensities are areas, averaged over directions and for a mole of the formula as it's written. A relative one has the largest as 100, and is null where symmetry forbids the line. Brackets give the direction of the field that is absorbed. Only the main shares of the kinetic energy are given.", "The values leave out spin–orbit coupling.", "The remaining notes are on the crystal's structure and ground state.", "The gap in r²SCAN is typically 20 to 30% too narrow, by our tests."], "structure": {"cell": {"a": 5.826, "b": 5.873, "c": 5.805}, "sites": [["Ir", "4a", 0.0155, 0.2309, 0], ["P", "4a", 0.1163, 0.1258, 0.3775], ["Se", "4a", 0.1135, 0.6405, 0.1059]], "relaxed_in": "r²SCAN", "starting_structure": "a calculated one from the Open Quantum Materials Database"}, "values": {"infrared_active_lines": 24, "strongest_line_cm-1": 380, "its_intensity_km_per_mol": 326, "total_intensity_km_per_mol": 1109, "highest_polar_longitudinal_frequency_cm-1": 461, "lines": [{"frequency_cm-1": 131, "symmetry": "A2", "relative_intensity": null, "raman_active": true, "kinetic_energy": "Ir 81%, Se 15%"}, {"frequency_cm-1": 133, "symmetry": "A1 (∥ c)", "relative_intensity": 0, "raman_active": true, "kinetic_energy": "Ir 78%, Se 19%"}, {"frequency_cm-1": 133, "symmetry": "B1 (∥ a)", "relative_intensity": 0, "raman_active": true, "kinetic_energy": "Ir 78%, Se 18%"}, {"frequency_cm-1": 134, "symmetry": "B2 (∥ b)", "relative_intensity": 0, "raman_active": true, "kinetic_energy": "Ir 78%, Se 18%"}, {"frequency_cm-1": 144, "symmetry": "A2", "relative_intensity": null, "raman_active": true, "kinetic_energy": "Ir 82%"}, {"frequency_cm-1": 146, "symmetry": "A2", "relative_intensity": null, "raman_active": true, "kinetic_energy": "Ir 82%"}, {"frequency_cm-1": 175, "symmetry": "B2 (∥ b)", "relative_intensity": 1, "raman_active": true, "kinetic_energy": "Ir 96%"}, {"frequency_cm-1": 175, "symmetry": "A1 (∥ c)", "relative_intensity": 0, "raman_active": true, "kinetic_energy": "Ir 96%"}, {"frequency_cm-1": 176, "symmetry": "B1 (∥ a)", "relative_intensity": 1, "raman_active": true, "kinetic_energy": "Ir 97%"}, {"frequency_cm-1": 218, "symmetry": "A2", "relative_intensity": null, "raman_active": true, "kinetic_energy": "Se 76%, Ir 19%"}, {"frequency_cm-1": 220, "symmetry": "A1 (∥ c)", "relative_intensity": 1, "raman_active": true, "kinetic_energy": "Se 76%, Ir 22%"}, {"frequency_cm-1": 223, "symmetry": "B2 (∥ b)", "relative_intensity": 3, "raman_active": true, "kinetic_energy": "Se 74%, Ir 24%"}, {"frequency_cm-1": 224, "symmetry": "A1 (∥ c)", "relative_intensity": 3, "raman_active": true, "kinetic_energy": "Se 96%"}, {"frequency_cm-1": 224, "symmetry": "B1 (∥ a)", "relative_intensity": 3, "raman_active": true, "kinetic_energy": "Se 74%, Ir 23%"}, {"frequency_cm-1": 230, "symmetry": "A2", "relative_intensity": null, "raman_active": true, "kinetic_energy": "Se 83%"}, {"frequency_cm-1": 232, "symmetry": "A1 (∥ c)", "relative_intensity": 6, "raman_active": true, "kinetic_energy": "Se 72%, Ir 26%"}, {"frequency_cm-1": 233, "symmetry": "B1 (∥ a)", "relative_intensity": 6, "raman_active": true, "kinetic_energy": "Se 75%, Ir 24%"}, {"frequency_cm-1": 234, "symmetry": "B2 (∥ b)", "relative_intensity": 3, "raman_active": true, "kinetic_energy": "Se 97%"}, {"frequency_cm-1": 242, "symmetry": "A2", "relative_intensity": null, "raman_active": true, "kinetic_energy": "Se 84%, Ir 15%"}, {"frequency_cm-1": 243, "symmetry": "B2 (∥ b)", "relative_intensity": 10, "raman_active": true, "kinetic_energy": "Se 71%, Ir 28%"}, {"frequency_cm-1": 246, "symmetry": "B1 (∥ a)", "relative_intensity": 0, "raman_active": true, "kinetic_energy": "Se 95%"}, {"frequency_cm-1": 365, "symmetry": "A1 (∥ c)", "relative_intensity": 33, "raman_active": true, "kinetic_energy": "P 91%", "motion": "stretches P–Se"}, {"frequency_cm-1": 374, "symmetry": "B2 (∥ b)", "relative_intensity": 7, "raman_active": true, "kinetic_energy": "P 93%", "motion": "stretches Ir–P"}, {"frequency_cm-1": 376, "symmetry": "A1 (∥ c)", "relative_intensity": 66, "raman_active": true, "kinetic_energy": "P 91%", "motion": "stretches Ir–P"}, {"frequency_cm-1": 380, "symmetry": "B1 (∥ a)", "relative_intensity": 100, "raman_active": true, "kinetic_energy": "P 88%", "motion": "stretches Ir–P"}, {"frequency_cm-1": 384, "symmetry": "A2", "relative_intensity": null, "raman_active": true, "kinetic_energy": "P 90%", "motion": "stretches P–Se"}, {"frequency_cm-1": 388, "symmetry": "A2", "relative_intensity": null, "raman_active": true, "kinetic_energy": "P 96%", "motion": "stretches Ir–P"}, {"frequency_cm-1": 390, "symmetry": "A1 (∥ c)", "relative_intensity": 4, "raman_active": true, "kinetic_energy": "P 98%", "motion": "stretches Ir–P"}, {"frequency_cm-1": 391, "symmetry": "B1 (∥ a)", "relative_intensity": 0, "raman_active": true, "kinetic_energy": "P 93%", "motion": "stretches Ir–P"}, {"frequency_cm-1": 401, "symmetry": "B2 (∥ b)", "relative_intensity": 18, "raman_active": true, "kinetic_energy": "P 96%", "motion": "stretches P–Se and Ir–P"}, {"frequency_cm-1": 439, "symmetry": "B1 (∥ a)", "relative_intensity": 0, "raman_active": true, "kinetic_energy": "P 98%", "motion": "stretches Ir–P"}, {"frequency_cm-1": 439, "symmetry": "A2", "relative_intensity": null, "raman_active": true, "kinetic_energy": "P 96%", "motion": "stretches Ir–P"}, {"frequency_cm-1": 440, "symmetry": "B2 (∥ b)", "relative_intensity": 72, "raman_active": true, "kinetic_energy": "P 91%", "motion": "stretches Ir–P"}]}, "ground_state": {"method": "r²SCAN", "program": "dft", "energy_above_hull_meV_per_atom": 0, "magnetic_order": "none"}, "notes_on_the_results": {"notes": ["The Born charges, as means over directions and each element's atoms, are −3.54 for Ir, 3.05 for P and 0.49 for Se. A line's dipole needn't follow from the mean Born charges, since their principal values run from −4.50 to −2.97 for Ir and from 0.28 to 0.88 for Se."]}, "run_times": {"this_property": ["r²SCAN DFPT Γ-point phonons, permittivity and Born charges with their ground state (12 atoms, 96 k-points, further k-points of its own for the field's response): 52 s on 16 vCPUs (AMD EPYC)."]}}